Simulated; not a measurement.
{"formula": "RbTlCuCl4", "space_group": "P2_1/m", "property": "magnetic ground state among collinear orders", "method": {"name": "r²SCAN+rVV10", "program": "dft", "known_error": "On insulators without a U in our tests, it told rightly whether a magnet has a net moment or is an antiferromagnet in 124 of 135, missed measured ordered moments by 0.4 μB on average, and gave an order to 9 of 22 that really have none. Its competing phases and elements may have used any of our builds. Put on one zero, their energies agreed within 0.13 meV per atom in nine of ten, but about one magnetic run in fifty ended in another state."}, "notes": ["The moments are spins alone, and a site's is that within a sphere whose radius is about 0.4 of its atom's shortest bond.", "A label such as Cl1 counts that element's sites, in the structure's order.", "The values with spin–orbit coupling rest on a further run, with no atom moved and the spins started along c. All the others leave it out.", "r²SCAN binds monovalent Cu in halides too weakly against divalent Cu and the metal, by 0.3 to 0.5 eV for each Cu atom in our tests against measurement. So it makes the real CuCl, CuBr and CuI unstable, and halides with less Cu too stable.", "Without a U, the gap in r²SCAN+rVV10 of a compound with moments on an open d shell can be several times too narrow."], "caution": "Some of these results are doubtful; see the notes after them.", "values": {"magnetic_order": "antiferromagnetic", "kind_of_order_is_decided_in_this_method": false, "net_moment_μB_per_formula_unit": 0.0, "site_moments_μB": {"Cu": [0.56, -0.56], "Cl1": [0.08, -0.08], "Cl2": [0.07, -0.07], "Cl3": [0.07, -0.07]}, "with_spin_orbit": {"sizes_of_spin_moments_μB": {"Cu": 0.56}}, "without_it_on_the_same_k_points": {"sizes_of_spin_moments_μB": {"Cu": 0.56}}, "list_of_orders": [{"order": "the ground state's order (spins opposed in none of the Cu–Cu pairs at 5.53 Å, none at 6.14 Å and all at 6.51 Å)", "energy_meV_per_magnetic_atom": -0.6}, {"order": "spins opposed in all of the Cu–Cu pairs at 5.53 Å, all at 6.14 Å and all at 6.51 Å", "energy_meV_per_magnetic_atom": -0.5}, {"order": "spins opposed in all of the Cu–Cu pairs at 5.53 Å, none at 6.14 Å and none at 6.51 Å", "energy_meV_per_magnetic_atom": -0.4}, {"order": "spins opposed in half of the Cu–Cu pairs at 5.53 Å, half at 6.14 Å and all at 6.51 Å", "energy_meV_per_magnetic_atom": -0.1}, {"order": "parallel spins", "energy_meV_per_magnetic_atom": 0}]}, "structure": {"cell": {"a": 6.506, "b": 7.146, "c": 9.155, "beta": 111.67}, "sites": [["Rb", "2e", 0.2037, 0.25, 0.0502], ["Tl", "2e", 0.2841, 0.25, 0.574], ["Cu", "2e", 0.7804, 0.25, 0.2113], ["Cl", "2e", 0.6208, 0.25, 0.3858], ["Cl", "2e", 0.6541, 0.25, 0.9488], ["Cl", "4f", 0.0106, 0.011, 0.7266]], "relaxed_in": "r²SCAN+rVV10", "starting_structure": "a calculated one from the Alexandria database"}, "ground_state": {"method": "r²SCAN+rVV10", "program": "dft", "energy_above_hull_meV_per_atom": 63}, "notes_on_the_results": {"notes": ["By their coarse meshes of k-points, the list's energies can be several meV off.", "The lowest orders that were compared lie within 1 meV per magnetic atom of each other, so in this method the crystal would order only below about 10 K, if at all, unless other pairs of spins couple more strongly.", "The magnetic order is undecided, since the lowest states are too close to rank with confidence. One of them has a net moment of 1.0 μB per formula unit, and the values are for another. Spins are parallel out to 6.14 Å, and opposed in all of the Cu–Cu pairs at 6.51 Å and in all at 6.64 Å.", "This is the lowest state found from 16 collinear starts. The list's distances and energies, per Cu, are from rougher runs with fewer k-points, on the structure relaxed from parallel spins. With the full k-points, and relaxed only where that promised a gain, this state lies 0.6 meV per Cu below parallel spins. Relaxing this order promised next to no gain, so its structure is the one to which the parallel start relaxed. The gap depends on the order: in r²SCAN+rVV10 and on the same k-points, another state, with a net moment of 1.0 μB per formula unit, has a gap that is 0.09 eV narrower. In the rougher runs, an opposed order at −0.1 meV per Cu has a gap in r²SCAN+rVV10 that is 0.22 eV wider than parallel spins'. The list leaves out further states, from −0.1 up.", "The ground state's band edges weren't searched for again with spin–orbit coupling, so its gap with that may be too wide."]}}